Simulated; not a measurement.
{"formula": "WC", "space_group": "P-6m2", "property": "relaxed structure and ground state", "method": {"name": "optB86b-vdW", "program": "VASP 6.6.1", "in_general": "The crystal is relaxed with density functional theory in VASP, a plane-wave PAW code, using optB86b-vdW, a nonlocal van der Waals functional, with spin. DFT starts from a learned potential's guess (PET-MAD or PET-OMat) where that lies near the starting structure, and from the starting structure too where the guess goes far. A few collinear magnetic orders are tried wherever a moment survives, and the relaxation keeps the starting symmetry unless such an order lowers it. All this is at 0 K, for perfectly ordered crystals, without zero-point energy, spin–orbit coupling or a Hubbard U. VASP gives the energies, forces and stresses, and our own optimiser moves the atoms and the cell, with the stress corrected for the finite cutoff."}, "values": {"volume_Å3_per_atom": 10.44, "density_g_per_cm3": 15.58, "formation_energy_eV_per_atom": -0.226, "band_gap_eV": 0.0, "magnetic_order": "none"}, "structure": {"cell": {"a": 2.912, "c": 2.842}, "sites": [["W", "1a", 0, 0, 0], ["C", "1d", "1/3", "2/3", 0.5]], "relaxed_in": "optB86b-vdW", "starting_structure": "a measured one from the Crystallography Open Database", "before_relaxation": {"space_group": "P-6m2", "cell": {"a": 2.906, "c": 2.838}, "sites": [["W", "1a", 0, 0, 0], ["C", "1d", "1/3", "2/3", 0.5]]}}, "measured": ["Measured at 300 K: a = 2.906 Å and c = 2.838 Å (Litasov et al., Journal of Applied Physics, 2010; COD 1501516). The relaxed volume is 0.6% larger."], "notes_on_the_results": {"notes": ["Relaxed WC: space group P-6m2, 2 atoms in the primitive cell, 10.44 Å³ per atom, 15.58 g/cm³", "Neighbours: W has 6 C at 2.20 Å and 8 W (2 at 2.84 and 6 at 2.91 Å) [WC₆ trigonal prism]. C has 6 W at 2.20 Å.", "Formation energy: −0.226 eV per atom, from bcc W (space group Im-3m) and graphite (space group P6_3/mmc).", "Magnetism: no moments. No lower state came from starting with parallel spins.", "Band gap (optB86b-vdW): none, so it is a metal. Its electrons could fill whole bands, but these overlap the next by at least 1.20 eV. The density of states at the Fermi level, averaged over about 0.1 eV, is 0.15 per eV per atom."]}, "run_times": {"this_calculation": ["VASP, optB86b-vdW single point, 3 runs (2 atoms, light settings): from 10 s (13×13×13 k-mesh) to 20 s (13×13×13 k-mesh, spin-polarised) on 16 vCPUs (AMD EPYC), summing to 43 s.", "The learned potential PET-OMat, finite-difference Hessian to precondition DFT's relaxation, 2 runs (2 atoms): 9 to 10 s each on 4 vCPUs (AMD EPYC).", "VASP, optB86b-vdW relaxation, 2 runs (2 atoms, 3 steps): 38 s (14×14×14 k-mesh) and 72 s (6,156 k-points) on 16 vCPUs.", "VASP, optB86b-vdW single point with band energies (2 atoms, 14×14×14 k-mesh, bands at 384 k-points): 27 s on 16 vCPUs (AMD EPYC).", "Together these used 49 vCPU-minutes."]}}